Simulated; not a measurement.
{"formula": "YAl3", "space_group": "P6_3/mmc", "property": "cell", "units": {"volume": "Å³ per atom", "a": "Å", "c": "Å"}, "notes": ["A calculated cell leaves out zero-point and thermal expansion, unless its method names them.", "The starting structure is a calculated one from the Materials Project, with 8 atoms in the primitive cell.", "A method without structure_from relaxed the crystal itself. Its time sums all of its runs on this crystal, with any search of magnetic orders. A method with structure_from starts from that ground state, whose runs its time leaves out, and so does one with relaxed_again_from, which then relaxes the crystal by its own method. Runs on elements and free atoms, which many crystals share, are mostly left out too. Machines differ, so like runs' times can differ severalfold. K-points are counted before symmetry."], "calculated": {"learned potentials": [{"method": "MACE-MPA-0 (a learned potential that was trained on PBE), at its own relaxed structure and not DFT's", "program": "UPET 0.3.1; MACE 0.3.16; ASE 3.30", "calculation": "a look by learned potentials", "values": {"volume": 19.51}, "vCPU_hours": 0.38, "longest_run": "The learned potentials MACE-MPA-0, PET-MAD, PET-OMat and PET-OMATPES, relaxation in each (16 atoms): 42 s on 4 vCPUs (AMD EPYC)", "time_is_shared_with": ["PET-MAD", "PET-OMATPES", "PET-OMat"]}, {"method": "PET-MAD (a learned potential that was trained on r²SCAN), at its own relaxed structure and not DFT's", "program": "UPET 0.3.1; MACE 0.3.16; ASE 3.30", "calculation": "a look by learned potentials", "values": {"volume": 19.58}, "vCPU_hours": 0.38, "longest_run": "The learned potentials MACE-MPA-0, PET-MAD, PET-OMat and PET-OMATPES, relaxation in each (16 atoms): 42 s on 4 vCPUs (AMD EPYC)", "time_is_shared_with": ["PET-OMATPES", "PET-OMat", "MACE-MPA-0"]}, {"method": "PET-OMat (a learned potential that was trained on PBE), at its own relaxed structure and not DFT's", "program": "UPET 0.3.1; MACE 0.3.16; ASE 3.30", "calculation": "a look by learned potentials", "values": {"volume": 19.73}, "vCPU_hours": 0.38, "longest_run": "The learned potentials MACE-MPA-0, PET-MAD, PET-OMat and PET-OMATPES, relaxation in each (16 atoms): 42 s on 4 vCPUs (AMD EPYC)", "time_is_shared_with": ["PET-MAD", "PET-OMATPES", "MACE-MPA-0"]}, {"method": "PET-OMATPES (a learned potential that was trained on r²SCAN), at its own relaxed structure and not DFT's", "program": "UPET 0.3.1; MACE 0.3.16; ASE 3.30", "calculation": "a look by learned potentials", "values": {"volume": 19.58}, "vCPU_hours": 0.38, "longest_run": "The learned potentials MACE-MPA-0, PET-MAD, PET-OMat and PET-OMATPES, relaxation in each (16 atoms): 42 s on 4 vCPUs (AMD EPYC)", "time_is_shared_with": ["PET-MAD", "PET-OMat", "MACE-MPA-0"]}], "the local density approximation": [{"method": "LDA", "program": "our DFT code", "values": {"volume": 18.66, "a": 6.15, "c": 4.557}, "vCPU_hours": 0.039, "longest_run": "Our DFT code, LDA single point with band energies (8 atoms, 441 k-points, bands at 152 k-points): 7 s on 4 vCPUs (AMD EPYC)"}], "GGAs": [{"method": "BLYP", "program": "our DFT code", "values": {"volume": 20.7, "a": 6.42, "c": 4.639}, "vCPU_hours": 0.038, "longest_run": "Our DFT code, BLYP relaxation (8 atoms, 704 k-points, 4 steps): 7 s on 4 vCPUs (AMD EPYC)"}, {"method": "PBE", "program": "VASP 6.6.1", "values": {"volume": 19.76, "a": 6.317, "c": 4.573}}, {"method": "PBE", "program": "our DFT code", "values": {"volume": 19.76, "a": 6.286, "c": 4.62}, "vCPU_hours": 0.037, "longest_run": "Our DFT code, PBE relaxation (8 atoms, 704 k-points, 5 steps): 7 s on 4 vCPUs (AMD EPYC)"}, {"method": "PBEsol", "program": "our DFT code", "values": {"volume": 19.17, "a": 6.205, "c": 4.599}, "vCPU_hours": 0.041, "longest_run": "Our DFT code, PBEsol relaxation (8 atoms, 704 k-points, 5 steps): 7 s on 4 vCPUs (AMD EPYC)"}, {"method": "PBEsol", "program": "VASP 6.6.1", "values": {"volume": 19.2, "a": 6.244, "c": 4.548}}, {"method": "revPBE", "program": "our DFT code", "values": {"volume": 20.12, "a": 6.327, "c": 4.643}, "vCPU_hours": 0.043, "longest_run": "Our DFT code, revPBE relaxation (8 atoms, 704 k-points, 5 steps): 7 s on 4 vCPUs (AMD EPYC)"}, {"method": "RPBE", "program": "our DFT code", "values": {"volume": 20.24, "a": 6.341, "c": 4.65}, "vCPU_hours": 0.038, "longest_run": "Our DFT code, RPBE relaxation (8 atoms, 704 k-points, 5 steps): 7 s on 4 vCPUs (AMD EPYC)"}], "GGAs with dispersion forces": [{"method": "BEEF-vdW", "program": "VASP 6.6.1", "values": {"volume": 19.64, "a": 6.303, "c": 4.567}}, {"method": "optB86b-vdW", "program": "VASP 6.6.1", "values": {"volume": 19.53, "a": 6.289, "c": 4.562}}, {"method": "PBE+D3", "program": "our DFT code", "values": {"volume": 18.95, "a": 6.183, "c": 4.579}, "vCPU_hours": 0.038, "longest_run": "Our DFT code, PBE+D3 relaxation (8 atoms, 288 k-points, 6 steps): 7 s on 4 vCPUs (AMD EPYC)"}, {"method": "rev-vdW-DF2", "program": "VASP 6.6.1", "values": {"volume": 19.56, "a": 6.293, "c": 4.562}}, {"method": "revPBE+D3", "program": "our DFT code", "values": {"volume": 18.6, "a": 6.134, "c": 4.567}, "vCPU_hours": 0.039, "longest_run": "Our DFT code, revPBE+D3 relaxation (8 atoms, 704 k-points, 5 steps): 7 s on 4 vCPUs (AMD EPYC)"}, {"method": "vdW-DF-cx", "program": "VASP 6.6.1", "values": {"volume": 19.43, "a": 6.274, "c": 4.56}}, {"method": "vdW-DF2", "program": "VASP 6.6.1", "values": {"volume": 20.6, "a": 6.438, "c": 4.591}}, {"method": "vdW-DF3-opt2", "program": "VASP 6.6.1", "values": {"volume": 19.48, "a": 6.283, "c": 4.557}}], "meta-GGAs": [{"method": "LAK", "program": "VASP 6.6.1", "values": {"volume": 19.86, "a": 6.354, "c": 4.543}}, {"method": "MS2", "program": "VASP 6.6.1", "values": {"volume": 19.43, "a": 6.284, "c": 4.545}}, {"method": "revTPSS", "program": "VASP 6.6.1", "values": {"volume": 19.31, "a": 6.257, "c": 4.555}}, {"method": "r²SCAN", "program": "our DFT code", "values": {"volume": 19.63, "a": 6.287, "c": 4.589}, "vCPU_hours": 0.051, "longest_run": "Our DFT code, r²SCAN single point with band energies (8 atoms, 441 k-points, bands at 148 k-points): 13 s on 4 vCPUs (Intel Xeon Platinum 8488C)"}, {"method": "r²SCAN", "program": "VASP 6.6.1", "values": {"volume": 19.58, "a": 6.311, "c": 4.541}}, {"method": "r²SCAN", "program": "ABINIT 10.8.3", "values": {"volume": 19.64, "a": 6.319, "c": 4.543}}, {"method": "r²SCAN+D3", "program": "our DFT code", "values": {"volume": 19.26, "a": 6.239, "c": 4.571}, "vCPU_hours": 0.067, "longest_run": "Our DFT code, r²SCAN+D3 single point (8 atoms, 288 k-points, spin-polarised, light settings): 8 s on 4 vCPUs (AMD EPYC)"}, {"method": "r²SCAN+D4", "program": "our DFT code", "values": {"volume": 19.41, "a": 6.259, "c": 4.578}, "vCPU_hours": 0.066, "longest_run": "Our DFT code, r²SCAN+D4 single point (8 atoms, 288 k-points, spin-polarised, light settings): 9 s on 4 vCPUs (AMD EPYC)"}, {"method": "r²SCAN+rVV10", "program": "our DFT code", "values": {"volume": 19.5, "a": 6.267, "c": 4.585}, "vCPU_hours": 0.11, "longest_run": "Our DFT code, r²SCAN+rVV10 relaxation (8 atoms, 288 k-points, 6 steps): 7 s on 16 vCPUs (Intel Xeon)"}, {"method": "SCAN", "program": "VASP 6.6.1", "values": {"volume": 19.52, "a": 6.302, "c": 4.54}}], "hybrid functionals": [{"method": "B3LYP", "program": "our DFT code", "values": {"volume": 20.25, "a": 6.343, "c": 4.65}, "vCPU_hours": 0.33, "longest_run": "Our DFT code, B3LYP relaxation (8 atoms, 96 k-points, 5 steps): 64 s on 16 vCPUs (Intel Xeon)"}, {"method": "HSE06", "program": "our DFT code", "values": {"volume": 19.66, "a": 6.26, "c": 4.633}, "vCPU_hours": 0.27, "longest_run": "Our DFT code, HSE06 relaxation (8 atoms, 96 k-points, 5 steps): 49 s on 16 vCPUs (AMD EPYC)"}, {"method": "HSE06", "program": "VASP 6.6.1", "values": {"volume": 19.63, "a": 6.215, "c": 4.695}}, {"method": "HSE06+D3", "program": "our DFT code", "values": {"volume": 18.56, "a": 6.113, "c": 4.588}, "vCPU_hours": 0.44, "longest_run": "Our DFT code, HSE06+D3 relaxation (8 atoms, 96 k-points, 5 steps): 78 s on 16 vCPUs (Intel Xeon)"}, {"method": "HSEsol", "program": "our DFT code", "values": {"volume": 19.23, "a": 6.201, "c": 4.62}, "vCPU_hours": 0.26, "longest_run": "Our DFT code, HSEsol relaxation (8 atoms, 96 k-points, 5 steps): 49 s on 16 vCPUs (AMD EPYC)"}, {"method": "PBE0", "program": "our DFT code", "values": {"volume": 19.6, "a": 6.257, "c": 4.625}, "vCPU_hours": 0.37, "longest_run": "Our DFT code, PBE0 relaxation (8 atoms, 96 k-points, 4 steps): 74 s on 16 vCPUs (Intel Xeon)"}, {"method": "r²SCAN0", "program": "our DFT code", "values": {"volume": 19.57, "a": 6.257, "c": 4.617}, "vCPU_hours": 0.23, "longest_run": "Our DFT code, r²SCAN0 relaxation (8 atoms, 96 k-points, 4 steps): 41 s on 16 vCPUs (AMD EPYC)"}, {"method": "r²SCANh", "program": "our DFT code", "values": {"volume": 19.62, "a": 6.263, "c": 4.62}, "vCPU_hours": 0.35, "longest_run": "Our DFT code, r²SCANh relaxation (8 atoms, 96 k-points, 4 steps): 68 s on 16 vCPUs (Intel Xeon)"}]}, "without_a_value": [{"methods": ["AM05 in VASP"], "why": "Our set-up doesn't run it."}, {"methods": ["optB88-vdW in VASP"], "why": "Our set-up doesn't run it."}, {"methods": ["rVV10 in VASP"], "why": "It gave no result. The electrons did not reach self-consistency."}, {"methods": ["r²SCAN-L in VASP"], "why": "Our set-up doesn't run it."}, {"methods": ["OFR2 in VASP"], "why": "Our set-up doesn't run it."}]}